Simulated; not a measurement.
{"formula": "YZn", "space_group": "Pm-3m", "property": "surface energy and work function", "of": {"face": "(1 1 1)", "terminations": ["Zn, with Y at 1.03 Å beneath it as cut", "Y, with Zn at 1.03 Å beneath it as cut"]}, "method": {"name": "r²SCAN on a slab", "program": "dft", "known_error": "In our r²SCAN tests, work functions were 0.2 eV too low on average and up to 0.7 (37 faces of 16 crystals), and five elements' mean surface energies within 21% of measurement; compounds' are untested."}, "notes": ["The surface stress is rough: in our test on one face of a metal, it went from 0.8 to 1.9 N/m with the mesh and the thickness.", "The cut breaks 27.2 Y–Zn (3.09 Å) and 13.6 Y–Y (3.57 Å) bonds per nm², for the two new faces together.", "The slab's two sides differ, so its energy and stress are their means, and any pair of numbers is in the order of the terminations.", "The slab is bare and stoichiometric. A learned potential (PET-OMat) chose its cut and starting positions, from which r²SCAN relaxed it, with its middle held. A reconstruction may have been missed, and no other thickness was tried."], "values": {"mean_surface_energy_J_per_m2": 1.31, "work_function_eV": [3.67, 2.52], "mean_tensile_surface_stress_averaged_over_directions_N_per_m": 1.0, "outer_atoms_move_out_from_slab_middle_A": [{"Zn": -0.37}, {"Y": -0.11}]}, "structure": {"cell": {"a": 3.566}, "sites": [["Y", "1a", 0, 0, 0], ["Zn", "1b", 0.5, 0.5, 0.5]], "relaxed_in": "r²SCAN", "starting_structure": "a measured one from the Crystallography Open Database", "slab": {"atoms": 16, "thickness_A": 16.5, "surface_cell": {"a": 5.04, "b": 5.04, "gamma": 60.0}}}, "ground_state": {"method": "r²SCAN", "program": "dft", "energy_above_hull_meV_per_atom": 0, "magnetic_order": "none"}, "notes_on_the_results": {"notes": ["Another cut of this face gives 1.29 J/m²."]}, "run_times": {"this_property": ["The learned potential PET-OMat, first guess at the structure, which DFT may not use (2 atoms): 10 s on 4 vCPUs (AMD EPYC).", "The learned potential PET-OMat, screening and relaxations of candidate slabs, 3 runs (at most 112 atoms): from 15 s (1 face) to 38 s (7 faces) on 16 vCPUs, summing to 70 s.", "r²SCAN relaxation in a fixed cell, 3 runs (cell with vacuum): from 16 s (16 atoms, 64 k-points, 4 steps) to 52 s (32 atoms, 40 k-points, 5 steps) on 16 vCPUs (AMD EPYC), summing to 85 s.", "r²SCAN relaxation in a fixed cell (8 atoms, 121 k-points, cell with vacuum, 4 steps): 16 s on 4 vCPUs (AMD EPYC).", "r²SCAN single point, 3 runs (cell with vacuum): from 13 s (12 atoms, 176 k-points) to 32 s (32 atoms, 77 k-points) on 16 vCPUs (AMD EPYC), summing to 62 s.", "r²SCAN single point, 5 runs: from 11 s (2 atoms, 4,864 k-points) to 30 s (4 atoms, 2,464 k-points) on 4 vCPUs (AMD EPYC), summing to 94 s.", "Together these used 66 vCPU-minutes.", "These runs were for 4 cuts of its faces together."]}}